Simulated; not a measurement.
{"formula": "BiInTe", "space_group": "Pnma", "property": "orbital make-up of the electronic states", "method": {"name": "r²SCAN+rVV10, with Löwdin's projections of the states", "program": "our DFT code", "known_error": "In our tests on 61 crystals, our DFT code and VASP agreed within 0.05 eV on a centre and 1 point on a share nine times in ten, but another choice of orbitals often changes a share by 10 to 60% of itself, and typically moves a centre by 0.1 eV, or by 0.3 for an early metal's d and 0.7 for a metal's p."}, "notes": ["Our DFT code projects the states on free atoms' orbitals, made orthogonal by Löwdin's method, and our own script averages over energy, so counts and shares are approximate.", "A shell's centre is the mean energy of the middle 80% of its filled states, over all its element's atoms, and its marks are the means around their 10% and 90% points. Its count includes its share of the bonds, so a formally empty shell has one too.", "Energies are from the valence-band top, and states are counted down to −17 eV. A shell may have gaps between its marks, so its centre is a mean and needn't be a level. Weight in a distant band can pull a mark far out, and the centre too.", "The shares of the highest filled and the lowest empty state are means over any states that are degenerate with them. Those within 0.3 eV can differ, since a flatter band nearby can outweigh that state.", "The rest of the states lies in shells that aren't named, such as most elements' outer s, or in no orbital, as between the atoms.", "These states are calculated without spin–orbit coupling, which would split Bi 6p, In 5p and Te 5p, and could mix or swap the make-up of the band edges.", "The remaining notes are on the crystal's structure and ground state.", "The ground state's two gaps alone don't show whether spin–orbit coupling has inverted the bands.", "Without spin–orbit coupling, the gap in r²SCAN+rVV10 of a compound of Pb, Bi or Po can be far wider than the real one, as it is in PbTe and Bi₂Te₃.", "With spin–orbit coupling a gap in r²SCAN+rVV10 is usually too narrow, unless the bands are inverted, so it needn't be nearer the real one than the gap without."], "values": {"filled_shells": {"Bi 6s": {"electrons_per_atom": 1.8, "centre_eV": -10.33, "lower_mark_eV": -12.0, "upper_mark_eV": -6.0}, "Bi 6p": {"electrons_per_atom": 3.1, "centre_eV": -2.01, "lower_mark_eV": -5.6, "upper_mark_eV": -0.7}, "In 5s": {"electrons_per_atom": 1.2, "centre_eV": -5.53, "lower_mark_eV": -10.1, "upper_mark_eV": -2.2}, "In 5p": {"electrons_per_atom": 1.7, "centre_eV": null, "lower_mark_eV": null, "upper_mark_eV": -1.2}, "Te 5s": {"electrons_per_atom": 1.7, "centre_eV": -11.2, "lower_mark_eV": -12.1, "upper_mark_eV": -7.5}, "Te 5p": {"electrons_per_atom": 4.3, "centre_eV": -2.7, "lower_mark_eV": -5.5, "upper_mark_eV": -1.0}}, "shares_within_0.3_eV_of_the_valence_band_top_percent": {"Bi 6p": 55, "Te 5p": 31, "In 5p": 5, "Bi 6s": 4, "Te 5s": 2, "In 5s": 2, "the rest": 2}, "shares_within_0.3_eV_of_the_conduction_band_bottom_percent": {"In 5s": 31, "Bi 6p": 23, "Te 5p": 23, "In 5p": 13, "Te 5s": 3, "Bi 6s": 2, "the rest": 5}, "shares_of_the_highest_filled_state_percent": {"Bi 6p": 51, "Te 5p": 39, "Bi 6s": 3, "In 5p": 3, "Te 5s": 2, "In 5s": 2, "the rest": 2}, "shares_of_the_lowest_empty_state_percent": {"In 5s": 36, "Te 5p": 29, "Bi 6p": 14, "In 5p": 13, "Te 5s": 1, "the rest": 6}}, "structure": {"cell": {"a": 17.416, "b": 4.414, "c": 5.393}, "sites": [["Bi", "4c", 0.0322, 0.25, 0.1655], ["In", "4c", 0.1699, 0.25, 0.8651], ["Te", "4c", 0.3261, 0.25, 0.0215]], "relaxed_in": "r²SCAN+rVV10", "starting_structure": "a calculated one from the Open Quantum Materials Database"}, "ground_state": {"method": "r²SCAN+rVV10", "program": "our DFT code", "energy_above_hull_meV_per_atom": 0, "magnetic_order": "none"}, "notes_on_the_results": {"notes": ["Part of In 5p lies far down, among the s bands, which pull its lower mark down to −11.4 eV, and can pull its centre too, which comes out at −4.35 eV, so neither is given as a value."]}, "run_times": {"this_property": ["Our DFT code, r²SCAN+rVV10 single point with density of states (12 atoms, 126 k-points, 572-point k-mesh for the density of states): 25 s on 16 vCPUs (AMD EPYC)."]}}